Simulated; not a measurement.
{"formula": "BaLa8Co4", "space_group": "I4/m", "property": "optical response and colour of a metal", "method": {"name": "r²SCAN", "program": "dft", "known_error": "In our tests on 21 metals, its reflectance near 633 nm missed the measured one by 4 percentage points in the median, but by 19 to 28 in copper, TiN and AuAl₂, and in an earlier test by 38 in VN."}, "notes": ["The spectrum is that of independent particles, without local fields or spin–orbit coupling. The free electrons' damping isn't calculated, but taken as 0.1 eV. The transitions between bands are smeared by 0.1 eV, and their lifetimes, which would smooth peaks and dips, are left out.", "A reflectance is a flat surface's at normal incidence, and the colour is that of its mirror reflection in daylight. They and ε are means over polarisations. The film is free-standing and has that mean ε, and the sunlight is AM1.5G. The sphere is far smaller than the wavelength, and a value for a range is a mean over photon energy.", "r²SCAN misplaces the f levels of La, so the transitions from or to them are unreliable.", "The lowest plasmon is taken as the first energy at which ε₁ rises through zero with an ε₂ under 2, or under 5 if that zero is sharp. The strongest peak of energy loss can lie far higher. Over 8 eV ε₁ often grazes zero, so the plasmon can be many eV wide, and another zero could have counted. Its energy hasn't been tested against measurement.", "The remaining notes are on the crystal's structure and ground state.", "r²SCAN puts the magnetic metals Cr, Fe and Co too low in energy beside many of their compounds, so one that has been made can seem unstable, most of all where that element is among its competing phases."], "values": {"unscreened_plasma_energy_of_free_electrons_eV": 1.99, "least_unscreened_plasma_energy_over_polarisations_eV": 1.67, "polarisation_of_plasmon_and_onset": "along c", "lowest_plasmon_eV": 9.12, "interband_onset_eV": null, "reflectance_percent": {"450 nm": 57, "550 nm": 56, "633 nm": 59, "650 nm": 59}, "permittivity_at_633_nm": {"ε1": -4.9, "ε2": 20}, "interband_ε2": {"0.5 eV": 79, "0.75 eV": 56, "1 eV": 42, "1.25 eV": 30, "1.5 eV": 24, "2 eV": 19, "3 eV": 13, "5 eV": 3.6}, "plasmonic_quality_−ε1/ε2_at_633_nm": 0.24, "colour_CIELAB": {"L*": 80, "a*": 1, "b*": 0, "C*": 1}, "sunlight_absorbed_by_an_opaque_piece_percent": 39, "daylight_through_a_10_nm_film_percent": 24, "width_of_hyperbolic_range_eV": 0.0, "absorption_of_a_small_sphere_in_water_um2_per_um3": {"400 to 700 nm": 16, "700 to 1350 nm": 5.1}, "mean_interband_ε2_from_800_to_2500_nm": 44}, "structure": {"cell": {"a": 13.904, "c": 4.291}, "sites": [["Ba", "2a", 0, 0, 0], ["La", "8h", 0.0421, 0.3369, 0], ["La", "8h", 0.3021, 0.348, 0], ["Co", "8h", 0.1468, 0.6728, 0]], "relaxed_in": "r²SCAN", "starting_structure": "a calculated one from the Alexandria database"}, "ground_state": {"method": "r²SCAN", "program": "dft", "energy_above_hull_meV_per_atom": 86, "magnetic_order": "none"}, "notes_on_the_results": {"notes": ["The free electrons' plasma energy is 1.99 eV (1.7 across c and 2.5 along c). The plasmon is given for light polarised along c, where the crystal conducts best. That polarisation's ε₁ first rises through zero at 0.43 eV, but with an ε₂ of 103 that is too damped to count as a plasmon. The lowest zero that is sharp, or has little loss, is the plasmon at 9.12 eV.", "For light polarised along c, the ε₂ of the transitions between bands is already over 1 at 0.3 eV, the lowest energy that is looked at, so no onset is given. A clear window, in which it stays under 1 just above the plasmon, is looked for only where the plasmon lies under 5 eV.", "At 633 nm, depending on the polarisation, it reflects 61% across c and 54% along c, a contrast of 7 points.", "The absorption of a small sphere of it in water has no strong, clear peak between 0.5 and 5 eV, but rises to 144 μm² per μm³ by 5 eV. The sphere's plasmon needs ε₁ near −3.5 and a small ε₂.", "From 0.53 eV to 1.09 eV, ε₁ is negative for one polarisation and positive for another, and that is the widest of several such stretches. But to count as hyperbolic it has to be larger in size than ε₂ in both, and no such range is 0.05 eV wide. Within that stretch it comes nearest at 0.60 eV, where ε is 5.6 + 67i across c and −7.1 + 91i along c."]}, "run_times": {"this_property": ["r²SCAN single point with independent-particle optics (13 atoms, 160 k-points, 80-point k-mesh for the optics, 317 bands, k·p interpolation between the k-points): 4.8 min on 4 vCPUs (AMD EPYC)."]}}